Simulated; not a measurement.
{"material": "amorphous SiO₂/largely crystalline HfO₂ with an oxide layer of 50% Ta and 50% Y", "family": "dipole layers between amorphous silica and largely crystalline hafnia", "design": {"dopant": "Y", "codopant": "Ta", "share": 50}, "added_cations_1e14_per_cm2": {"Ta": 3.63, "Y": 3.63}, "method": "Learned potentials made this structure. NEP89 quenched the two films, and PET-MAD relaxed them, and then, with every mass set to 25 u, melted the middle of the stack at 5000 K, held it at 3200 K for 4.5 ps, cooled it to 1400 K in 9 ps and then to 100 K, and relaxed it. r²SCAN at 500 eV (PAW, Γ point, dipole correction) then relaxed it for up to 12 steps, towards 0.12 eV/Å. Atoms tagged 0 stayed where the potentials put them, and those tagged 2 moved as one body. The undoped stacks' and crystalline oxides' values were calculated beforehand in the DFT code, with the same PAW files. A threshold shift is the vacuum step of a blank, which is the same stack with a layer of HfO₂, less this stack's.", "check_against_measurements": "This method missed its check: for six elements, differences between mean shifts were 0.32 V off, where 0.25 was allowed and predicting no change gives 0.44. That supports a large change's direction, and not its size. The other quantities are unchecked. Measured with Y alone, in other stacks: −0.14 V for 0.1 nm of its oxide, and −0.22 V for 0.7 nm (Zheng et al., IEEE Transactions on Electron Devices, 2022).", "limits": "There is no silicon channel, gate metal or fixed charge, and the layer was put at the interface by hand. The potentials have no explicit long-range electrostatics. PET-MAD's energies favour large dipoles more than r²SCAN's do, so it probably exaggerates differences between layers. The slab's free faces can set its gap. The melt's height is fixed by an assumed volume for each oxide, which the added thickness mostly repeats.", "note": "This is one small glass. Its step scatters from glass to glass by 0.6 to 1.2 V, depending on the layer, so only the mean of many is a prediction. A state's shares are as the DFT code divides it among the atoms, and another division would give other shares.", "zero_of_the_shifts": "The blank only adds HfO₂ to HfO₂, which should shift nothing, yet its vacuum step lies 0.26 ± 0.05 V from that of the stack with no layer, for an unknown cause. So the zero of these shifts is unsure by about that much, and those from the blank were mostly more negative than the measured ones. This layer's mean shift is negative from the blank and positive from the stack with no layer, so the calculation doesn't show which way it moves a threshold.", "threshold_shift_of_all_cells_V": {"mean": -0.255, "standard_error": 0.076, "cells": 125, "mean_from_the_stack_with_no_layer": 0.014}, "r2SCAN": {"vacuum_step_hafnia_less_silica_eV": -1.297, "slab_gap_eV": 4.087, "highest_filled_state_shares": {"O": 0.94, "Si": 0.0, "Hf": 0.06, "Ta": 0.0, "Y": 0.01}, "lowest_empty_state_shares": {"O": 0.4, "Si": 0.0, "Hf": 0.38, "Ta": 0.19, "Y": 0.02}, "threshold_shift_V": -0.099, "largest_force_left_eV_per_angstrom": 0.097, "dopants": {"Ta": {"effective_coordination_number": 4.4, "oxygen_bond_angstrom": 1.892, "share_of_its_oxygens_on_Si": 0.06, "share_of_its_oxygens_on_Hf": 0.72}, "Y": {"effective_coordination_number": 4.93, "oxygen_bond_angstrom": 2.233, "share_of_its_oxygens_on_Si": 0.25, "share_of_its_oxygens_on_Hf": 0.65}}, "Si_O_Si_bridges": 44, "oxygens_on_one_Si": 8, "O_O_bonds": 0}, "structure_from_the_learned_potentials": {"cell_angstrom": [10.5, 10.5, 30.0], "elements": "O O Si O Si O O O O O Si Si O O O O O O O Si O O Si O O O O O Si O O O O Si O Si O Si O O Si O O O Si O O O Si O Si Si Si Si Si O O O O O O O O O Si Si Si Si O Si O Si O O O Hf O O O O O O O Hf Hf O O O O O Hf Hf O O O O O O Hf Hf O O Hf O Hf O O Hf Hf O Hf Hf O O Hf O Hf O O Hf O O O O O O Hf O Hf O O Hf O O O Hf O Hf Hf O O Hf Hf O O O O O O Ta O O O O O Y O O Y Y O Y Ta Ta O O Ta O", "tags": "111011001000011111000100110010101011101010011011010000000011000001111111212212121112222111212211112111111221122112221222212122221122111211222112111111111111111111111111", "positions_angstrom": [[1.949, 3.598, 12.292], [10.21, 4.714, 9.744], [2.302, 0.429, 9.686], [2.556, 7.418, 8.929], [2.396, 2.068, 12.093], [7.735, 5.197, 16.098], [2.048, 0.667, 8.102], [3.734, 3.728, 6.168], [1.558, 9.546, 10.077], [0.396, 8.59, 7.884], [4.088, 7.032, 8.579], [5.14, 9.681, 7.05], [4.251, 5.845, 7.491], [4.02, 2.124, 11.876], [5.355, 10.4, 12.202], [8.11, 4.074, 12.73], [0.099, 7.384, 10.054], [0.748, 5.8, 11.928], [7.866, 5.01, 7.779], [4.957, 4.532, 6.853], [5.914, 10.472, 8.251], [8.18, 0.034, 9.568], [1.022, 4.642, 8.742], [4.654, 8.32, 7.789], [6.161, 1.622, 10.394], [6.36, 8.834, 10.354], [7.579, 8.41, 8.08], [7.849, 2.363, 8.519], [8.43, 2.377, 12.799], [9.134, 9.117, 6.008], [7.137, 2.018, 13.686], [1.551, 3.405, 7.83], [7.177, 4.256, 10.157], [1.189, 8.236, 9.232], [2.283, 1.477, 18.171], [10.139, 6.023, 10.754], [4.924, 7.852, 12.269], [7.139, 3.821, 8.599], [3.422, 5.761, 12.013], [9.204, 5.132, 5.636], [2.102, 4.982, 11.518], [6.347, 9.361, 5.974], [3.873, 10.435, 6.376], [2.199, 4.867, 9.871], [6.077, 8.977, 11.956], [7.524, 7.031, 5.893], [6.098, 5.546, 12.113], [1.737, 1.591, 10.656], [2.306, 0.413, 6.518], [3.884, 0.291, 10.016], [7.704, 5.474, 6.231], [7.001, 9.549, 9.074], [0.225, 5.644, 6.024], [2.143, 3.384, 6.288], [7.676, 8.526, 6.455], [5.615, 3.677, 8.07], [6.231, 4.824, 5.824], [2.024, 1.841, 5.785], [4.852, 6.548, 9.928], [8.575, 1.996, 11.22], [0.423, 7.21, 5.568], [0.58, 5.734, 7.618], [1.295, 9.807, 5.853], [1.266, 4.502, 5.459], [0.193, 8.676, 6.293], [4.81, 6.422, 11.549], [7.52, 5.012, 11.518], [7.72, 1.534, 9.942], [8.625, 6.17, 11.295], [5.692, 1.728, 17.348], [1.99, 1.129, 13.311], [4.873, 0.988, 11.117], [9.172, 6.87, 22.706], [2.671, 4.443, 18.016], [7.422, 9.622, 24.479], [5.675, 8.334, 24.1], [2.46, 9.794, 19.228], [2.177, 4.35, 22.516], [3.456, 3.092, 20.428], [3.926, 1.94, 24.538], [9.374, 2.532, 18.373], [9.488, 7.305, 18.088], [4.44, 4.256, 14.555], [9.179, 3.091, 24.104], [0.424, 0.506, 23.005], [5.68, 4.342, 22.519], [0.428, 1.94, 24.533], [0.154, 4.765, 17.03], [6.715, 8.161, 15.833], [7.513, 3.076, 20.636], [9.173, 8.334, 24.098], [9.139, 6.918, 20.033], [3.92, 9.624, 24.474], [7.424, 7.182, 24.526], [0.05, 1.803, 16.26], [7.143, 1.1, 17.008], [3.61, 8.391, 16.168], [7.513, 0.444, 20.917], [7.424, 5.751, 23.0], [9.234, 9.964, 20.416], [4.066, 0.684, 20.942], [0.077, 8.313, 20.555], [5.567, 6.504, 20.411], [0.926, 3.154, 19.747], [2.255, 1.401, 20.168], [3.921, 7.184, 24.526], [3.924, 4.379, 24.472], [1.109, 3.02, 17.506], [2.249, 8.317, 20.492], [0.42, 9.625, 24.47], [3.923, 5.753, 23.0], [3.141, 10.244, 17.282], [7.464, 6.002, 20.956], [7.428, 1.938, 24.541], [3.925, 0.506, 23.012], [0.426, 4.381, 24.467], [6.485, 4.978, 17.8], [5.678, 9.592, 22.521], [2.175, 6.872, 22.702], [5.679, 3.088, 24.106], [2.177, 1.62, 22.718], [5.598, 4.529, 19.505], [5.674, 6.866, 22.709], [2.118, 6.752, 19.431], [2.172, 9.596, 22.516], [9.176, 4.345, 22.516], [2.177, 3.092, 24.102], [5.677, 1.617, 22.724], [0.466, 0.664, 14.508], [0.465, 0.609, 20.888], [9.175, 1.621, 22.72], [7.426, 0.503, 23.013], [7.842, 8.485, 20.149], [5.051, 9.357, 18.046], [6.178, 6.936, 18.505], [2.173, 8.336, 24.095], [2.233, 3.172, 15.839], [5.515, 2.807, 20.64], [0.423, 5.755, 22.994], [7.429, 4.378, 24.474], [9.168, 9.596, 22.519], [9.245, 3.714, 20.061], [2.244, 4.804, 19.978], [0.425, 7.185, 24.522], [9.959, 7.097, 15.374], [9.433, 10.234, 18.425], [7.39, 8.776, 12.801], [0.057, 5.426, 20.662], [8.437, 5.081, 18.732], [9.377, 6.0, 16.778], [4.395, 8.16, 20.542], [0.18, 9.287, 13.828], [9.786, 1.961, 13.509], [1.662, 10.073, 15.952], [9.09, 10.469, 15.561], [6.465, 3.84, 14.548], [4.905, 5.868, 16.702], [4.484, 1.029, 16.576], [1.562, 8.057, 14.989], [5.748, 9.878, 20.119], [5.844, 3.287, 16.826], [8.566, 8.698, 14.503], [5.289, 7.848, 16.897], [3.296, 4.698, 15.949], [2.277, 6.021, 15.254], [5.57, 1.64, 18.976], [9.016, 0.99, 17.171], [3.875, 5.638, 20.986]]}, "structure_after_r2SCAN": {"cell_angstrom": [10.5, 10.5, 30.0], "elements": "O O Si O Si O O O O O Si Si O O O O O O O Si O O Si O O O O O Si O O O O Si O Si O Si O O Si O O O Si O O O Si O Si Si Si Si Si O O O O O O O O O Si Si Si Si O Si O Si O O O Hf O O O O O O O Hf Hf O O O O O Hf Hf O O O O O O Hf Hf O O Hf O Hf O O Hf Hf O Hf Hf O O Hf O Hf O O Hf O O O O O O Hf O Hf O O Hf O O O Hf O Hf Hf O O Hf Hf O O O O O O Ta O O O O O Y O O Y Y O Y Ta Ta O O Ta O", "tags": "111011001000011111000100110010101011101010011011010000000011000001111111212212121112222111212211112111111221122112221222212122221122111211222112111111111111111111111111", "positions_angstrom": [[1.924, 3.604, 12.285], [10.201, 4.709, 9.737], [2.294, 0.432, 9.683], [2.556, 7.418, 8.929], [2.395, 2.087, 12.056], [7.714, 5.203, 15.963], [2.048, 0.667, 8.102], [3.734, 3.728, 6.168], [1.554, 9.548, 10.079], [0.396, 8.59, 7.884], [4.088, 7.032, 8.579], [5.14, 9.681, 7.05], [4.251, 5.845, 7.491], [4.017, 2.165, 11.83], [5.314, 10.412, 12.204], [8.126, 4.11, 12.683], [0.1, 7.382, 10.046], [0.725, 5.807, 11.92], [7.866, 5.01, 7.779], [4.957, 4.532, 6.853], [5.914, 10.472, 8.251], [8.18, 0.025, 9.58], [1.022, 4.642, 8.742], [4.654, 8.32, 7.789], [6.166, 1.611, 10.395], [6.302, 8.851, 10.328], [7.579, 8.41, 8.08], [7.849, 2.363, 8.519], [8.45, 2.422, 12.752], [9.134, 9.117, 6.008], [7.148, 2.05, 13.619], [1.551, 3.405, 7.83], [7.144, 4.273, 10.148], [1.189, 8.236, 9.232], [2.276, 1.482, 18.033], [10.128, 6.026, 10.734], [4.888, 7.862, 12.254], [7.139, 3.821, 8.599], [3.404, 5.77, 12.003], [9.204, 5.132, 5.636], [2.082, 4.989, 11.52], [6.347, 9.361, 5.974], [3.873, 10.435, 6.376], [2.188, 4.873, 9.874], [6.029, 8.992, 11.929], [7.524, 7.031, 5.893], [6.089, 5.564, 12.113], [1.73, 1.617, 10.621], [2.306, 0.413, 6.518], [3.874, 0.296, 10.013], [7.704, 5.474, 6.231], [7.001, 9.549, 9.074], [0.225, 5.644, 6.024], [2.143, 3.384, 6.288], [7.676, 8.526, 6.455], [5.615, 3.677, 8.07], [6.231, 4.824, 5.824], [2.024, 1.841, 5.785], [4.852, 6.543, 9.925], [8.588, 2.032, 11.18], [0.423, 7.21, 5.568], [0.58, 5.734, 7.618], [1.295, 9.807, 5.853], [1.266, 4.502, 5.459], [0.193, 8.676, 6.293], [4.79, 6.427, 11.542], [7.508, 5.043, 11.491], [7.721, 1.529, 9.933], [8.607, 6.201, 11.251], [5.672, 1.728, 17.226], [2.011, 1.108, 13.247], [4.862, 1.001, 11.106], [9.142, 6.846, 22.56], [2.679, 4.43, 17.883], [7.393, 9.599, 24.334], [5.646, 8.31, 23.954], [2.414, 9.766, 19.056], [2.147, 4.326, 22.37], [3.437, 3.072, 20.296], [3.897, 1.916, 24.392], [9.362, 2.545, 18.23], [9.465, 7.319, 17.955], [4.392, 4.232, 14.449], [9.149, 3.067, 23.958], [0.394, 0.482, 22.859], [5.651, 4.318, 22.373], [0.398, 1.916, 24.387], [0.16, 4.794, 16.943], [6.709, 8.151, 15.71], [7.506, 3.066, 20.485], [9.144, 8.311, 23.952], [9.108, 6.92, 19.894], [3.89, 9.6, 24.328], [7.394, 7.158, 24.38], [0.034, 1.79, 16.146], [7.119, 1.068, 16.933], [3.59, 8.401, 16.013], [7.48, 0.43, 20.771], [7.394, 5.727, 22.854], [9.202, 9.959, 20.272], [4.01, 0.63, 20.798], [0.043, 8.305, 20.424], [5.536, 6.5, 20.275], [0.91, 3.142, 19.614], [2.226, 1.392, 20.027], [3.892, 7.16, 24.38], [3.895, 4.355, 24.326], [1.085, 3.013, 17.374], [2.209, 8.314, 20.346], [0.39, 9.601, 24.324], [3.893, 5.729, 22.854], [3.128, 10.25, 17.143], [7.437, 5.99, 20.813], [7.399, 1.914, 24.395], [3.895, 0.482, 22.866], [0.396, 4.357, 24.321], [6.456, 5.0, 17.655], [5.648, 9.569, 22.375], [2.145, 6.848, 22.556], [5.649, 3.064, 23.96], [2.148, 1.596, 22.572], [5.588, 4.531, 19.362], [5.644, 6.842, 22.564], [2.097, 6.741, 19.299], [2.142, 9.572, 22.37], [9.147, 4.321, 22.37], [2.148, 3.068, 23.956], [5.648, 1.593, 22.578], [0.456, 0.655, 14.406], [0.434, 0.594, 20.747], [9.145, 1.597, 22.574], [7.396, 0.479, 22.867], [7.817, 8.479, 19.987], [5.008, 9.363, 17.907], [6.121, 6.946, 18.371], [2.144, 8.312, 23.949], [2.163, 3.196, 15.692], [5.505, 2.833, 20.494], [0.394, 5.731, 22.848], [7.399, 4.355, 24.328], [9.139, 9.572, 22.373], [9.225, 3.725, 19.913], [2.23, 4.789, 19.843], [0.395, 7.161, 24.376], [9.948, 7.09, 15.257], [9.458, 10.234, 18.296], [7.365, 8.769, 12.726], [0.026, 5.421, 20.526], [8.404, 5.097, 18.581], [9.358, 5.996, 16.665], [4.353, 8.143, 20.41], [0.16, 9.284, 13.709], [9.812, 2.013, 13.443], [1.634, 10.069, 15.83], [9.07, 10.472, 15.435], [6.422, 3.865, 14.445], [4.874, 5.875, 16.554], [4.462, 1.05, 16.439], [1.54, 8.061, 14.863], [5.704, 9.869, 19.982], [5.86, 3.284, 16.714], [8.563, 8.688, 14.4], [5.264, 7.858, 16.754], [3.243, 4.708, 15.828], [2.248, 6.029, 15.107], [5.515, 1.643, 18.849], [8.999, 0.979, 17.052], [3.857, 5.613, 20.841]]}, "run_times": ["melt and quench of 2 cells with the learned potential PET-MAD, 64 runs (168 atoms): 2,266 to 6,217 s each on 4 vCPUs (AMD EPYC, Intel Xeon).", "r²SCAN relaxation, 128 runs (168 atoms): 132 to 744 s each on 16 vCPUs (AMD EPYC, Intel Xeon).", "HSE06 single point, 4 runs (168 atoms): 416 to 631 s each on 16 vCPUs (AMD EPYC)."]}